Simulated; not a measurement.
{"formula": "AgBr", "space_group": "Fm-3m", "property": "the optical frequencies, with the atoms that move in each", "method": {"name": "lattice dynamics at Γ, starting from the crystal as relaxed in revPBE+D3", "program": "our DFT code", "run_in": "revPBE+D3", "as_run": ["Our DFT code calculated the vibrations at Γ by perturbation theory in revPBE+D3, for the relaxed crystal."], "in_general": "The harmonic frequencies at the zone centre of the primitive cell are calculated in the ground state's own method and magnetic order, for a metal or an insulator. They leave out the longitudinal shift, anharmonicity and the rest of the zone, so they can't show that a crystal is stable. Against 15 or more crystals' measurements, r²SCAN's and HSE06's highest frequency was typically 2 or 3% off, more if soft. Our DFT code gives the force constants, or VASP the forces on displaced atoms, from which our own scripts take them. The scripts impose the crystal's symmetry and the acoustic sum rule, and find the modes."}, "notes": ["Our DFT code calculated the vibrations at Γ by perturbation theory in revPBE+D3, for the relaxed crystal."], "values": {"lowest_optical_vibration_at_Γ_in_cm⁻¹": 94, "highest_vibration_at_Γ_without_the_longitudinal_shift_in_cm⁻¹": 94}, "structure": {"cell": {"a": 5.713}, "sites": [["Ag", "4a", 0, 0, 0], ["Br", "4b", 0.5, 0.5, 0.5]], "relaxed_in": "revPBE+D3", "starting_structure": "a measured one from the Crystallography Open Database"}, "notes_on_the_results": {"notes": ["Optical vibrations at Γ in cm⁻¹: 94 (×3). Its kinetic energy is 57% Br and 43% Ag. In a polar crystal these are the transverse frequencies.", "Each element's frequency in cm⁻¹, if one of its atoms moved in every primitive cell, all in step, with the other atoms held, as a root mean square over sites and directions: Ag 61 and Br 71. The root mean square of all the frequencies at Γ, with the three acoustic ones as zero, is 66 cm⁻¹."]}, "run_times": {"this_calculation": ["Our DFT code, revPBE+D3 DFPT Γ-point phonons with their ground state (2 atoms, 7×7×7 k-mesh): 4 s on 4 vCPUs (Intel Xeon)."]}}